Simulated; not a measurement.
{"formula": "Li2MnZrS4", "space_group": "P2/m", "property": "band gap", "method": {"name": "HSE06, without phonons or spin–orbit coupling", "program": "dft", "known_error": "In our tests on eight chalcogenides of divalent manganese, HSE06 missed the measured gap by 0.3 eV on average, and was about 1 eV too narrow in the one oxide."}, "notes": ["Whether the gap is direct is judged in the zone of the magnetic cell, which is twice as large as the crystal's primitive cell and folds its bands.", "HSE06 can hold up moments and open a false gap in a compound that is really a metal, as many with one d electron or a mixed valence are.", "The remaining notes are on the crystal's structure and ground state.", "r²SCAN can choose the wrong magnetic order, or give one to a crystal that really has none."], "caution": "The crystal's structure or ground state is in some doubt; see the notes after the results.", "structure": {"cell": {"a": 6.373, "b": 3.693, "c": 6.428, "beta": 109.22}, "sites": [["Li", "1a", 0, 0, 0], ["Li", "1e", 0.5, 0.5, 0], ["Mn", "1f", 0, 0.5, 0.5], ["Zr", "1g", 0.5, 0, 0.5], ["S", "2m", 0.2469, 0, 0.7356], ["S", "2n", 0.2586, 0.5, 0.2551]], "relaxed_in": "r²SCAN", "starting_structure": "a calculated one from the Alexandria database"}, "values": {"band_gap_eV": 1.01, "gap_type": "indirect, but nearly direct", "least_direct_gap_eV": 1.02}, "ground_state": {"method": "r²SCAN", "program": "dft", "energy_above_hull_meV_per_atom": 30, "band_gap_eV": 0.27, "magnetic_order": "antiferromagnetic"}, "notes_on_the_results": {"notes": ["The remaining notes are on the crystal's structure and ground state.", "Calculated moments can open a gap as narrow as this crystal's in one that is really a metal, as r²SCAN's do in TaSe₂, though a real gap may also be wider."]}, "run_times": {"this_property": ["HSE06 single point with band energies (16 atoms, 36 k-points, bands at 10 k-points, spin-polarised): 56 s on 16 vCPUs (Intel Xeon)."]}}